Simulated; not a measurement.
{"formula": "ZnGaAsS", "space_group": "R3m", "property": "second-order optical susceptibility", "method": {"name": "r²SCAN perturbation theory to third order, for the electrons at low frequency with the ions held", "program": "The DFT code, with our own scripts for the figures over directions", "known_error": "In our tests on CdTe, ZnGeP₂, GaAs and ZnO, whose gaps in r²SCAN are under 1.5 eV, the largest entries were 1.2, 1.2, 1.35 and 3.2 times those measured with infrared light (ZnO's by Zu et al., arXiv:2304.14532), and a smaller entry was far rougher."}, "notes": ["The response has local fields but no excitons, and keeps r²SCAN's own gap, which is about 1.5 eV on its k-mesh, though a mesh can miss the band edges.", "d is half of χ⁽²⁾, in Voigt's notation with x along a and z along c. Symmetry, and Kleinman's at low frequency, gives the entries that aren't listed, and all change sign in the inverted crystal.", "A powder's d is Kurtz and Perry's root mean square over orientations, which ignores phase matching. The largest d is a size, without its sign.", "The remaining notes are on the crystal's structure and ground state.", "The gap in r²SCAN is typically 20 to 30% too narrow, by our tests."], "structure": {"cell": {"a": 3.922, "c": 19.163}, "sites": [["Zn", "3a", 0, 0, 0], ["Ga", "3a", 0, 0, 0.4974], ["As", "3a", 0, 0, 0.8732], ["S", "3a", 0, 0, 0.3748]], "relaxed_in": "r²SCAN", "starting_structure": "a calculated one, made by putting other elements into a structure from the Materials Project or the Crystallography Open Database and relaxing it with the learned potential PET-OMat"}, "values": {"powder_d_pm_per_V": 26.5, "largest_d_with_pump_and_harmonic_polarised_alike_pm_per_V": 40.9, "light_polarised_for_that_d": "along c", "d_pm_per_V": {"d33": -40.9, "d22": 27.0, "d31": 14.3}, "refractive_indices_for_light_polarised": {"across c": 2.862, "along c": 2.737}, "miller_ratio_pm_per_V": 0.079}, "ground_state": {"method": "r²SCAN", "program": "dft", "energy_above_hull_meV_per_atom": 40, "magnetic_order": "none"}, "notes_on_the_results": {"notes": ["Miller's ratio is the powder's d over the cube of the mean linear susceptibility. The run bounds its own numerical error at 0.01 pm/V in an entry of d."]}, "run_times": {"this_property": ["r²SCAN DFPT Raman tensors and χ⁽²⁾ with their ground state (4 atoms, 6×6×6 k-mesh, 12×12×12 k-mesh for the density and further k-points of its own for the field's response): 3.4 min on 16 vCPUs (AMD EPYC)."]}}